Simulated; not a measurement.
{"formula": "Pd5Se", "space_group": "Cmmm", "property": "electric field gradients and quadrupole couplings", "method": {"name": "r²SCAN", "program": "dft", "known_error": "In our tests on 74 crystals, 83 quadrupole couplings of various elements lay typically 10% from the measured ones, and within 25% four times in five, though small ones can be far off."}, "notes": ["The gradients are for atoms at rest. Vzz is the tensor's principal value of largest size. A site's number counts its element's sites in the structure's order."], "caution": "Some of these results are doubtful; see the notes after them.", "values": {"sites": {"Pd1": {"Vzz_1e21_V_per_m2": null}, "Pd2": {"Vzz_1e21_V_per_m2": null}, "Pd3": {"Vzz_1e21_V_per_m2": null}, "Se": {"Vzz_1e21_V_per_m2": 5.03, "asymmetry": 0.27, "Vzz_axis": "along b"}}}, "structure": {"cell": {"a": 4.541, "b": 8.9, "c": 4.556}, "sites": [["Pd", "2a", 0, 0, 0], ["Pd", "4i", 0, 0.3389, 0], ["Pd", "4j", 0, 0.1585, 0.5], ["Se", "2c", 0.5, 0, 0.5]], "relaxed_in": "r²SCAN", "starting_structure": "a calculated one from the Alexandria database"}, "ground_state": {"method": "r²SCAN", "program": "dft", "energy_above_hull_meV_per_atom": 98, "magnetic_order": "none"}, "notes_on_the_results": {"notes": ["In 10²¹ V/m², Vzz comes out as −5.18 (asymmetry 0.40) at Pd1, +3.19 (asymmetry 0.32) at Pd2 and −4.1 (asymmetry 0.40) at Pd3. That isn't given as a value, since it's what is left of large parts that cancel, on which our codes have disagreed.", "By Löwdin's projections, Se's p orbital along the axis of Vzz holds 1.34 electrons, and the two across it 1.39 each on average. These counts move charge from anions to cations, so they compare only between sites with like neighbours, and to about 0.03 electron. In our tests an imbalance of under 0.2 electron followed the gradient poorly.", "The remaining notes are on the crystal's structure and ground state.", "Another structure of this formula, one from Alexandria in space group Cm, lies 50 meV per atom below the crystal."]}, "run_times": {"this_property": ["r²SCAN single point with electric field gradients (6 atoms, 4,320 k-points): 21 s on 16 vCPUs (AMD EPYC).", "r²SCAN single point with electric field gradients (6 atoms, 2,058 k-points): 42 s on 4 vCPUs (AMD EPYC).", "r²SCAN single point (6 atoms, 972 k-points): 27 s on 4 vCPUs (AMD EPYC).", "Together these used 10 vCPU-minutes."]}}